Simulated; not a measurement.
{"formula": "TiGeSe3", "space_group": "P-1", "property": "relaxed structure and formation energy", "method": {"name": "r²SCAN+rVV10", "program": "dft", "known_error": "On layered crystals in our tests, it missed measured formation enthalpies by 0.08 eV per atom and volumes by 1.9% on average. Its competing phases and elements may have used any of our builds. Put on one zero, their energies agreed within 0.13 meV per atom in nine of ten, but about one magnetic run in fifty ended in another state."}, "notes": ["A learned potential took the relaxation's first steps, and DFT finished it. No distortion of lower symmetry was looked for, except any that an order of spins or orbitals brings, so the crystal may be unstable against one.", "The hull is built from a list of measured and predicted phases of these elements, in the same method. Most of those were relaxed by a learned potential and then loosely by DFT, which in a few left the potential's cell as it was.", "In our tests the cohesive energies of 22 transition metals missed by 0.4 eV per atom on average, and a compound carries its elements' errors in proportion.", "A label such as Se1 counts that element's sites, in the structure's order.", "The formation energy is relative to ω-Ti (lower in r²SCAN+rVV10 than its usual form), diamond Ge and trigonal Se.", "Its gap is called direct or indirect in the zone of the magnetic cell, which is twice as large as the crystal's primitive cell and folds its bands.", "r²SCAN+rVV10 can choose the wrong magnetic order, or give one to a crystal that really has none."], "caution": "Some of these results are doubtful; see the notes after them.", "values": {"formation_energy_eV_per_atom": -0.807, "energy_above_hull_meV_per_atom": 72, "cohesive_energy_eV_per_atom": 4.22, "band_gap_eV": 0.27, "gap_is_direct": false, "least_direct_gap_eV": 0.37, "density_g_per_cm3": 5.15, "volume_Å3_per_atom": 23.04, "magnetic_order": "antiferromagnetic", "kind_of_order_is_decided_in_this_method": false, "net_moment_μB_per_formula_unit": 0.0, "dimensions_of_bonding": 2, "is_polar": false, "nearest_neighbours_Å": {"Ge–Ge": 2.36, "Ge–Se": 2.36, "Ti–Se": 2.59}, "neighbours": {"Ti": "6 Se at 2.59 to 2.71 Å and 1 Ti at 3.38 Å [TiSe₆ octahedron, angles 82 to 103°]", "Ge": "1 Ge at 2.36 Å and 3 Se (2 at 2.36 and 1 at 2.39 Å) [GeSe₃, with angles of 115 and 116°]", "Se1": "1 Ge at 2.36 Å and 2 Ti at 2.63 and 2.71 Å", "Se2": "1 Ge at 2.39 Å and 2 Ti at 2.59 Å", "Se3": "1 Ge at 2.36 Å and 2 Ti at 2.62 and 2.71 Å"}, "shortest_distances_of_other_pairs_Å": {"Ti–Ge": 3.77}, "lowest_mixture_of_other_formulas": [{"formula": "TiSe2", "space_group": "P-3m1", "share_of_atoms": 0.6, "formation_energy_eV_per_atom": -1.304, "structure_is_from": "the Materials Project"}, {"formula": "GeSe", "space_group": "R-3m", "share_of_atoms": 0.4, "formation_energy_eV_per_atom": -0.242, "structure_is_from": "Alexandria"}], "energy_above_that_mixture_meV_per_atom": 72}, "structure": {"cell": {"a": 6.35, "b": 6.358, "c": 7.46, "alpha": 64.99, "beta": 89.96, "gamma": 60.91}, "sites": [["Ti", "2i", 0.1551, 0.1542, 0.4986], ["Ge", "2i", 0.4347, 0.6246, 0.3198], ["Se", "2i", 0.0494, 0.6684, 0.2477], ["Se", "2i", 0.2301, 0.6832, 0.7636], ["Se", "2i", 0.4176, 0.0331, 0.2474]], "relaxed_in": "r²SCAN+rVV10", "before_relaxation": {"source": "a calculated one from the Alexandria database", "space_group": "R-3", "cell": {"a": 6.403, "c": 21.168}, "sites": [["Ti", "6c", 0, 0, 0.1666], ["Ge", "6c", 0, 0, 0.4434], ["Se", "18f", 0.0002, 0.3694, 0.4202]]}}, "notes_on_the_results": {"notes": ["The crystal's relaxation began in space group R-3 with 10 atoms in the primitive cell, and didn't keep that symmetry.", "Through its 6 Se, Ti shares edges with 3 Ti, and corners with 6 Ge. Through its 3 Se, Ge shares corners with 6 Ti.", "The strongest bonds, judged by their lengths, form layers, and the shortest contact between those is Se–Se at 3.76 Å.", "Another structure of this formula, one built by analogy with a form of TiGeS₃, in space group Pnma, lies 62 meV per atom below the crystal. That structure has a formation energy of −0.869 eV per atom and 23.7 Å³ per atom, and is listed with 20 atoms in its primitive cell. On its own mesh of k-points, that structure's gap is 0.2 eV in r²SCAN+rVV10 (a full calculation, which looks between those k-points, may find it up to 1 eV narrower, or closed).", "The GeSe in the mixture lies 29 meV per atom below a measured form, which is in space group Pnma (COD 1528768).", "The magnetic order is undecided, since the states that were compared may fill their orbitals differently.", "Calculated moments can open a gap as narrow as this crystal's in one that is really a metal, as r²SCAN's do in TaSe₂, though a real gap may also be wider."]}, "run_times": {"relaxation_and_ground_state": ["The learned potential PET-MAD, first guess at the structure, which DFT may not use (10 atoms): 13 s on 4 vCPUs (Intel Xeon).", "r²SCAN+rVV10 single point, 4 runs (10 atoms): from 8 s (4×4×4 k-mesh, spin-polarised, light settings) to 16 s (196 k-points, light settings) on 4 vCPUs, summing to 44 s.", "r²SCAN+rVV10 single point, 21 runs (spin-polarised, light settings): from 7 s (10 atoms, 4×4×4 k-mesh) to 44 s (20 atoms, 100 k-points) on 16 vCPUs, summing to 6.7 min.", "r²SCAN+rVV10 relaxation, 10 runs (spin-polarised): from 13 s (10 atoms, 196 k-points, 8 steps) to 3.9 min (20 atoms, 90 k-points, 13 steps) on 16 vCPUs, summing to 11 min.", "r²SCAN+rVV10 single point (20 atoms, 100 k-points, spin-polarised, light settings): 17 min on 16 vCPUs (Intel Xeon).", "r²SCAN+rVV10 relaxation (10 atoms, 432 k-points, spin-polarised, 2 steps): 52 s on 16 vCPUs (AMD EPYC).", "r²SCAN+rVV10 single point with band energies, 2 runs (20 atoms, 90 k-points, spin-polarised): 40 s (bands at 45 k-points) and 2.6 min (bands at 188 k-points) on 16 vCPUs.", "Together these used 11 vCPU-hours."]}}